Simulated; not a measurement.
{"formula": "SrMnRuGe2", "space_group": "I-4m2", "property": "electric field gradients and quadrupole couplings", "method": {"name": "r²SCAN", "program": "dft", "known_error": "In our tests on 74 crystals, none a known magnet or with a U, 83 quadrupole couplings lay typically 10% from the measured ones, but small ones can be far off, and in four salts with nearly degenerate d orbitals Fe's Mössbauer splittings were mostly 1.6 to 3 times too large."}, "notes": ["The gradients are for atoms at rest. Vzz is the tensor's principal value of largest size. A coupling is the size of eQVzz/h, for the isotope's tabulated quadrupole moment Q (Stone, IAEA, INDC(NDS)-0833, 2021).", "The gradients are those of the magnetic state, whose order, uneven filling of the orbitals or slight distortion can give a site a gradient or an asymmetry that the structure's symmetry forbids. Where it makes a site's atoms differ, the largest is given. An NQR line leaves out the hyperfine field of that order, which would split it.", "The remaining notes are on the crystal's structure and ground state.", "r²SCAN can give a metal moments that are too large, or that the real one lacks, and can choose the wrong order."], "caution": "Some of these results are doubtful; see the notes after them.", "values": {"sites": {"Sr": {"Vzz_1e21_V_per_m2": -4.11, "asymmetry": 0.0, "isotope": "87Sr", "quadrupole_coupling_size_MHz": 30.3, "highest_NQR_line_MHz": 5.05}, "Mn": {"Vzz_1e21_V_per_m2": 2.79, "asymmetry": 0.0, "Vzz_axis": "along c", "isotope": "55Mn", "quadrupole_coupling_size_MHz": 22.2, "highest_NQR_line_MHz": 6.67}, "Ru": {"Vzz_1e21_V_per_m2": 0.05, "asymmetry": 0.0, "isotope": "101Ru", "quadrupole_coupling_size_MHz": 0.505, "highest_NQR_line_MHz": 0.152}, "Ge": {"Vzz_1e21_V_per_m2": 8.75, "asymmetry": 0.01, "isotope": "73Ge", "quadrupole_coupling_size_MHz": 41.5, "highest_NQR_line_MHz": 6.91}}}, "structure": {"cell": {"a": 4.131, "c": 11.3}, "sites": [["Sr", "2a", 0, 0, 0], ["Mn", "2c", 0, 0.5, 0.25], ["Ru", "2d", 0, 0.5, 0.75], ["Ge", "4e", 0, 0, 0.3713]], "relaxed_in": "r²SCAN", "starting_structure": "a calculated one from the Alexandria database"}, "ground_state": {"method": "r²SCAN", "program": "dft", "energy_above_hull_meV_per_atom": 33, "magnetic_order": "ferromagnetic"}, "notes_on_the_results": {"notes": ["By Löwdin's projections, Mn's d orbitals hold 5.62 electrons, and dxy + dx²−y² − (dxz + dyz)/2 − dz² is −0.01, with z along the axis of Vzz. These counts move charge from anions to cations, so they compare only between sites with like neighbours, and to about 0.03 electron. A positive imbalance makes Vzz more positive, but uneven p orbitals, which aren't counted, often outweigh it.", "At Sr, Ru and Ge, a coarser mesh of k-points may change the gradient by up to a quarter, or by 0.04 × 10²¹ V/m² where it is small."]}, "run_times": {"this_property": ["r²SCAN single point with electric field gradients (5 atoms, 4,000 k-points, spin-polarised): 59 s on 16 vCPUs (AMD EPYC).", "r²SCAN single point with electric field gradients (5 atoms, 1,944 k-points, spin-polarised): 94 s on 4 vCPUs (AMD EPYC).", "r²SCAN single point (5 atoms, 1,152 k-points, spin-polarised): 78 s on 4 vCPUs (AMD EPYC).", "Together these used 27 vCPU-minutes."]}}